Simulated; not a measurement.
{"formula": "La5Ni2Ge5", "space_group": "C2/m", "property": "plasma frequency and Fermi velocity", "method": {"name": "r²SCAN", "program": "The DFT code and BoltzTraP2 26.3.1", "known_error": "In our tests on 28 metals, its plasma frequencies missed the measured ones by 13% in the median and were mostly too high, most of all in the magnets Fe and FeSn, at 1.7 and 2.6 times the measured."}, "notes": ["BoltzTraP2 interpolated the bands from 1440 irreducible k-points. The sums over the Fermi surface are at 300 K, without spin–orbit coupling. The plasma frequency is Drude's, unscreened. All electrons are taken to have one mean free path λ, which isn't calculated. Correlations that make electrons heavier are left out."], "structure": {"cell": {"a": 15.342, "b": 4.184, "c": 11.183, "beta": 126.23}, "sites": [["La", "2a", 0, 0, 0], ["La", "4i", 0.3068, 0, 0.4093], ["La", "4i", 0.3777, 0, 0.1911], ["Ni", "4i", 0.3861, 0, 0.7319], ["Ge", "2c", 0, 0, 0.5], ["Ge", "4i", 0.0704, 0, 0.3255], ["Ge", "4i", 0.3099, 0, 0.8681]], "relaxed_in": "r²SCAN", "starting_structure": "a calculated one from the Alexandria database"}, "values": {"plasma_frequency_eV": 2.0, "rms_fermi_velocity_1e5_m_per_s": 2.37, "resistivity_times_mean_free_path_1e-16_ohm_m2": 33.4, "lowest_plasma_frequency_eV": 1.48, "highest_plasma_frequency_eV": 2.62, "resistivity_times_mean_free_path_along_best_axis_1e-16_ohm_m2": 22.5, "resistivity_times_mean_free_path_along_worst_axis_1e-16_ohm_m2": 50.1}, "ground_state": {"method": "r²SCAN", "program": "dft", "energy_above_hull_meV_per_atom": 86, "magnetic_order": "none"}, "notes_on_the_results": {"notes": ["The plasma frequency is 2.62 eV along b, 1.71 at 11° from c and 1.48 at 11° from the normal to the bc plane, with a root mean square of 2.00. On their own k-mesh, these sums have 0.66 states per eV and atom at the Fermi level.", "The resistivity times λ is 22.5 × 10⁻¹⁶ Ω m² along b, 39.5 at 16° from c and 50.1 at 16° from the normal to the bc plane, with a harmonic mean of 33.4."]}, "run_times": {"this_property": ["r²SCAN single point with band energies, 7 runs (12 atoms, 180 k-points): from 20 s (bands at 205 k-points) to 92 s (bands at 1,440 k-points) on 16 vCPUs, summing to 4.9 min.", "BoltzTraP2, band interpolation and Boltzmann transport, 4 runs (12 atoms, 8 bands): from 2 s (85 irreducible k-points) to 10 s (1,440 irreducible k-points) on 4 vCPUs (AMD EPYC), summing to 17 s.", "Together these used 79 vCPU-minutes."]}}